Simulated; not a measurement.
{"formula": "C6H5O3N", "space_group": "P2_1/m", "property": "relaxed structure and formation energy", "method": {"name": "r²SCAN+rVV10", "program": "dft", "known_error": "On molecular and organic crystals with hydrogen in our tests, none with a Hubbard U, it put 14 formation energies 0.1 eV per atom below their measured enthalpies, and made volumes 5% too small, on average. Its competing phases and elements may have used any of our builds. Put on one zero, their energies agreed within 0.13 meV per atom in nine of ten, but about one magnetic run in fifty ended in another state."}, "notes": ["A learned potential took the relaxation's first steps, and DFT finished it. No distortion of lower symmetry was looked for, except any that an order of spins or orbitals brings, so the crystal may be unstable against one.", "The hull is built from a list of measured and predicted phases of these elements, in the same method. Most of those were relaxed by a learned potential and then loosely by DFT, which in a few left the potential's cell as it was.", "The formation energy leaves out zero-point energy, which matters with so much hydrogen.", "The cohesive energy is relative to free atoms, and not to free molecules.", "An organic compound can lie far above the hull and still keep, since its bonds change only over high barriers.", "A label such as C1 counts that element's sites, in the structure's order.", "The formation energy is relative to graphite, H₂ molecules, O₂ molecules and N₂ molecules.", "In a crystal of molecules, the gap in r²SCAN+rVV10 was typically 35 to 45% narrower than by G₀W₀ in our tests."], "values": {"formation_energy_eV_per_atom": -0.308, "energy_above_hull_meV_per_atom": 335, "cohesive_energy_eV_per_atom": 5.06, "band_gap_eV": 2.83, "gap_is_direct": false, "least_direct_gap_eV": 3.01, "density_g_per_cm3": 1.63, "volume_Å3_per_atom": 9.44, "magnetic_order": "none", "dimensions_of_bonding": 0, "is_polar": false, "nearest_neighbours_Å": {"H–O": 1.04, "C–H": 1.08, "C–O": 1.21, "O–N": 1.32, "C–N": 1.35}, "neighbours": {"C1, C2 and C6": "1 H at 1.08 Å and 2 C at 1.38 to 1.39 Å (C–C–C 118 to 121°)", "C3": "1 N at 1.37 Å and 2 C at 1.38 and 1.50 Å", "C4": "1 H at 1.08 Å, 1 N at 1.35 Å and 1 C at 1.38 Å (N–C–C 121°)", "C5": "2 O at 1.21 and 1.32 Å (123° apart) and 1 C at 1.50 Å", "H1, H3, H4 and H5": "1 C at 1.08 Å", "H2": "1 O at 1.04 Å, facing 1 O at 1.44 Å (O–H···O 158°)", "O1": "1 C at 1.21 Å", "O2": "1 H at 1.04 Å and 1 C at 1.32 Å", "O3": "1 N at 1.32 Å", "N": "1 O at 1.32 Å and 2 C at 1.35 and 1.37 Å"}, "lowest_mixture_of_other_formulas": [{"formula": "NH4HCO3", "space_group": "Pccn", "share_of_atoms": 0.667, "formation_energy_eV_per_atom": -0.965, "structure_is_from": "the Materials Project"}, {"formula": "C", "share_of_atoms": 0.333}], "energy_above_that_mixture_meV_per_atom": 335}, "measured": ["Measured at 125 K: a = 6.802 Å, b = 6.066 Å, c = 7.804 Å and β = 112.61° (Steiner et al., Acta Crystallographica C, 2000; COD 2010904). The relaxed volume is 4.8% smaller. In the measured cell, the relaxed fractional coordinates put every atom but H within 0.07 Å of its measured place, and every H within 0.22 Å. A measured place of H is often rough, above all where it was found with X-rays, which hardly see H and put it too near the atom that it is bonded to.", "Measured: volume 9.91 Å³/atom (125 K, diffraction)."], "structure": {"cell": {"a": 6.756, "b": 5.844, "c": 7.761, "beta": 112.5}, "sites": [["C", "2e", 0.0231, 0.25, 0.3868], ["C", "2e", 0.0433, 0.25, 0.0873], ["C", "2e", 0.2445, 0.25, 0.47], ["C", "2e", 0.2636, 0.25, 0.1722], ["C", "2e", 0.355, 0.25, 0.6779], ["C", "2e", 0.9195, 0.25, 0.1945], ["H", "2e", 0.3682, 0.25, 0.0963], ["H", "2e", 0.606, 0.25, 0.6276], ["H", "2e", 0.7465, 0.25, 0.1293], ["H", "2e", 0.9355, 0.25, 0.4776], ["H", "2e", 0.9728, 0.25, 0.9367], ["O", "2e", 0.2519, 0.25, 0.7763], ["O", "2e", 0.5662, 0.25, 0.7449], ["O", "2e", 0.5727, 0.25, 0.433], ["N", "2e", 0.3613, 0.25, 0.3596]], "relaxed_in": "r²SCAN+rVV10", "before_relaxation": {"source": "a measured one from the Crystallography Open Database", "space_group": "P2_1/m", "cell": {"a": 6.802, "b": 6.066, "c": 7.804, "beta": 112.61}, "sites": [["C", "2e", 0.0326, 0.25, 0.3903], ["C", "2e", 0.0506, 0.25, 0.0916], ["C", "2e", 0.2519, 0.25, 0.4725], ["C", "2e", 0.2686, 0.25, 0.1748], ["C", "2e", 0.3661, 0.25, 0.6819], ["C", "2e", 0.9297, 0.25, 0.1985], ["H", "2e", 0.365, 0.25, 0.11], ["H", "2e", 0.611, 0.25, 0.627], ["H", "2e", 0.78, 0.25, 0.142], ["H", "2e", 0.96, 0.25, 0.466], ["H", "2e", 0.988, 0.25, 0.955], ["O", "2e", 0.2628, 0.25, 0.778], ["O", "2e", 0.5744, 0.25, 0.7448], ["O", "2e", 0.5795, 0.25, 0.4358], ["N", "2e", 0.3657, 0.25, 0.362]]}}, "notes_on_the_results": {"notes": ["The strongest bonds, judged by their lengths, form separate C₆H₅O₃N groups, and the shortest contact between those is H–O at 2.30 Å. Between atoms other than H it is C–O at 3.04 Å.", "Another structure of this formula, in space group P-1, made of separate C₆H₅O₃N molecules whose atoms are bonded differently, lies 160 meV per atom below the crystal. That structure has a formation energy of −0.468 eV per atom and 9.3 Å³ per atom, and is listed with 120 atoms in its primitive cell. On its own mesh of k-points, that structure's gap is 3.3 eV in r²SCAN+rVV10.", "The relaxed crystal is itself among the listed phases, and the Materials Project or the COD lists a sample in its space group.", "No moments survive from a start with parallel spins.", "The band gap is indirect, from the zone-boundary point k = (0.5, 0, 0) to Γ. The least direct gap lies at a point near k = (0.24, 0, −0.29). Here k is in the reciprocal axes of the conventional cell."]}, "run_times": {"relaxation_and_ground_state": ["r²SCAN+rVV10 single point (30 atoms, 30 k-points, spin-polarised): 8 s on 16 vCPUs (Intel Xeon).", "r²SCAN+rVV10 relaxation, 2 runs (30 atoms): 11 s (144 k-points, 2 steps) and 33 s (30 k-points, 13 steps) on 16 vCPUs (Intel Xeon).", "r²SCAN+rVV10 single point with band energies, 3 runs (30 atoms, 36 k-points): from 3 s (bands at 37 k-points) to 10 s (bands at 10 k-points) on 16 vCPUs, summing to 18 s.", "Together these used 19 vCPU-minutes."]}}